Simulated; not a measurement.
{"formula": "RbBiF6", "space_group": "R-3", "property": "infrared spectrum", "method": {"name": "r²SCAN, from the harmonic vibrations at Γ and the Born charges", "program": "dft", "known_error": "In our tests of r²SCAN on 200 measured infrared and Raman lines of 41 crystals, half of the frequencies were within 1.6% and nine in ten within 7%, soft ones worst, but no intensity was compared with a measurement."}, "notes": ["By symmetry, the optical modes are 3Ag + 3Eg, seen in Raman spectra alone; and 4Au + 4Eu, seen in infrared spectra alone.", "Only a few kinds of bond are examined in naming a mode's motion, so it may also stretch others.", "The lines are at their harmonic, transverse frequencies. Stability away from Γ wasn't calculated. Intensities are areas, averaged over directions and for a mole of the formula as it's written. A relative one has the largest as 100, and is null where symmetry forbids the line. Brackets give the direction of the field that is absorbed. Only the main shares of the kinetic energy are given.", "The values leave out spin–orbit coupling.", "The remaining notes are on the crystal's structure and ground state.", "The gap of a halide in r²SCAN is typically 25 to 35% too narrow, by our tests."], "structure": {"cell": {"a": 7.713, "c": 7.796}, "sites": [["Rb", "3a", 0, 0, 0], ["Bi", "3b", 0, 0, 0.5], ["F", "18f", 0.0551, 0.2301, 0.6543]], "relaxed_in": "r²SCAN", "starting_structure": "a calculated one from the Materials Project"}, "values": {"infrared_active_lines": 8, "strongest_line_cm-1": 543, "its_intensity_km_per_mol": 427, "total_intensity_km_per_mol": 1033, "highest_polar_longitudinal_frequency_cm-1": 582, "lines": [{"frequency_cm-1": 74, "symmetry": "Eu (⊥ c)", "relative_intensity": 12, "raman_active": false, "kinetic_energy": "Rb 78%"}, {"frequency_cm-1": 78, "symmetry": "Au (∥ c)", "relative_intensity": 8, "raman_active": false, "kinetic_energy": "Rb 78%"}, {"frequency_cm-1": 92, "symmetry": "Ag", "relative_intensity": null, "raman_active": true, "kinetic_energy": "F 100%", "motion": "turns BiF₆ groups"}, {"frequency_cm-1": 92, "symmetry": "Eg", "relative_intensity": null, "raman_active": true, "kinetic_energy": "F 100%", "motion": "turns BiF₆ groups"}, {"frequency_cm-1": 146, "symmetry": "Au (∥ c)", "relative_intensity": 0, "raman_active": false, "kinetic_energy": "F 100%", "motion": "bends BiF₆ groups"}, {"frequency_cm-1": 156, "symmetry": "Eu (⊥ c)", "relative_intensity": 2, "raman_active": false, "kinetic_energy": "F 97%", "motion": "bends BiF₆ groups"}, {"frequency_cm-1": 189, "symmetry": "Eu (⊥ c)", "relative_intensity": 45, "raman_active": false, "kinetic_energy": "F 79%, Bi 21%", "motion": "bends BiF₆ groups"}, {"frequency_cm-1": 216, "symmetry": "Au (∥ c)", "relative_intensity": 24, "raman_active": false, "kinetic_energy": "F 75%, Bi 24%", "motion": "bends BiF₆ groups"}, {"frequency_cm-1": 216, "symmetry": "Ag", "relative_intensity": null, "raman_active": true, "kinetic_energy": "F 100%", "motion": "bends BiF₆ groups"}, {"frequency_cm-1": 237, "symmetry": "Eg", "relative_intensity": null, "raman_active": true, "kinetic_energy": "F 100%", "motion": "bends BiF₆ groups"}, {"frequency_cm-1": 512, "symmetry": "Eg", "relative_intensity": null, "raman_active": true, "kinetic_energy": "F 100%", "motion": "stretches Bi–F antisymmetrically"}, {"frequency_cm-1": 543, "symmetry": "Eu (⊥ c)", "relative_intensity": 100, "raman_active": false, "kinetic_energy": "F 87%", "motion": "stretches Bi–F antisymmetrically"}, {"frequency_cm-1": 548, "symmetry": "Au (∥ c)", "relative_intensity": 50, "raman_active": false, "kinetic_energy": "F 86%", "motion": "stretches Bi–F antisymmetrically"}, {"frequency_cm-1": 553, "symmetry": "Ag", "relative_intensity": null, "raman_active": true, "kinetic_energy": "F 100%", "motion": "stretches Bi–F symmetrically"}]}, "ground_state": {"method": "r²SCAN", "program": "dft", "energy_above_hull_meV_per_atom": 0, "magnetic_order": "none"}, "notes_on_the_results": {"notes": ["The Born charges, as means over directions and each element's atoms, are 1.30 for Rb, 3.87 for Bi and −0.86 for F. A line's dipole needn't follow from the mean Born charges, since their principal values run from −1.27 to −0.63 for F."]}, "run_times": {"this_property": ["r²SCAN DFPT Γ-point phonons, permittivity and Born charges with their ground state (8 atoms, 81 k-points, further k-points of its own for the field's response): 15 s on 16 vCPUs (AMD EPYC)."]}}